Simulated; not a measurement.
{"formula": "Hf3InB", "space_group": "Pm-3m", "property": "surface energy and work function", "of": {"face": "(1 0 0)", "terminations": ["Hf2B, with HfIn at 2.29 Å beneath it as cut", "HfIn, with Hf2B at 2.29 Å beneath it as cut"]}, "method": {"name": "r²SCAN on a slab", "program": "dft", "known_error": "In our r²SCAN tests, work functions were 0.2 eV too low on average and up to 0.7 (37 faces of 16 crystals), and five elements' mean surface energies within 21% of measurement; compounds' are untested."}, "notes": ["The surface stress is rough: in our test on one face of a metal, it went from 0.8 to 1.9 N/m with the mesh and the thickness.", "The cut breaks 19.0 Hf–Hf (3.24 Å), 19.0 Hf–In (3.24 Å) and 4.8 Hf–B (2.29 Å) bonds per nm², for the two new faces together.", "The slab's two sides differ, so its energy and stress are their means, and any pair of numbers is in the order of the terminations.", "The slab is bare and stoichiometric. A learned potential (PET-OMat) chose its cut and starting positions, from which r²SCAN relaxed it, with its middle held. A reconstruction may have been missed, and no other thickness was tried.", "The values leave out spin–orbit coupling."], "values": {"mean_surface_energy_J_per_m2": 1.88, "work_function_eV": [4.39, 3.43], "mean_tensile_surface_stress_averaged_over_directions_N_per_m": 1.7, "outer_atoms_move_out_from_slab_middle_A": [{"Hf": -0.12, "B": 0.12}, {"Hf": -0.07, "In": -0.16}]}, "structure": {"cell": {"a": 4.585}, "sites": [["Hf", "3c", 0, 0.5, 0.5], ["In", "1a", 0, 0, 0], ["B", "1b", 0.5, 0.5, 0.5]], "relaxed_in": "r²SCAN", "starting_structure": "a calculated one from the Alexandria database", "slab": {"atoms": 15, "thickness_A": 13.8, "surface_cell": {"a": 4.58, "b": 4.58, "gamma": 90.0}}}, "ground_state": {"method": "r²SCAN", "program": "dft", "energy_above_hull_meV_per_atom": 18, "magnetic_order": "none"}, "run_times": {"this_property": ["The learned potential PET-OMat, first guess at the structure, which DFT may not use (5 atoms): 8 s on 4 vCPUs (Intel Xeon).", "The learned potential PET-OMat, screening and relaxations of candidate slabs, 3 runs (at most 112 atoms): from 25 s (1 face) to 1.9 min (7 faces) on 16 vCPUs (AMD EPYC), summing to 3.2 min.", "r²SCAN relaxation in a fixed cell, 5 runs (cell with vacuum): from 17 s (15 atoms, 64 k-points, 5 steps) to 3.6 min (60 atoms, 24 k-points, 9 steps) on 16 vCPUs, summing to 6.8 min.", "r²SCAN single point, 4 runs: from 19 s (5 atoms, 2,160 k-points) to 1.8 min (15 atoms, 144 k-points, cell with vacuum) on 4 vCPUs (Intel Xeon), summing to 4.5 min.", "r²SCAN single point, 5 runs: from 34 s (30 atoms, 81 k-points, cell with vacuum) to 2.0 min (60 atoms, 45 k-points, cell with vacuum) on 16 vCPUs, summing to 5.2 min.", "Together these used 4.4 vCPU-hours.", "These runs were for 5 cuts of its faces together."]}}